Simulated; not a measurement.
{"formula": "Ag4Se2S", "space_group": "C2/m", "property": "orbital make-up of the electronic states", "method": {"name": "r²SCAN, with Löwdin's projections of the states", "program": "our DFT code", "known_error": "In our tests on 61 crystals, our DFT code and VASP agreed within 0.05 eV on a centre and 1 point on a share nine times in ten, but another choice of orbitals often changes a share by 10 to 60% of itself, and typically moves a centre by 0.1 eV, or by 0.3 for an early metal's d and 0.7 for a metal's p."}, "notes": ["Our DFT code projects the states on free atoms' orbitals, made orthogonal by Löwdin's method, and our own script averages over energy, so counts and shares are approximate.", "A shell's centre is the mean energy of the middle 80% of its filled states, over all its element's atoms, and its marks are the means around their 10% and 90% points. Its count includes its share of the bonds, so a formally empty shell has one too.", "Energies are from the Fermi level, and states are counted down to −12 eV, or −17 for Se 4p and S 3p. A shell may have gaps between its marks, so its centre is a mean and needn't be a level. Weight in a distant band can pull a mark far out, and the centre too.", "Densities of states are of both spins, and are converged to about 5%, except beside narrow peaks and in dips. Those at the Fermi level are averaged over about 0.1 eV, so beside a steep edge they take in its tail.", "The rest of the states lies in shells that aren't named, such as most elements' outer s, or in no orbital, as between the atoms. Most metals' empty p shells aren't projected on, so their neighbours' counts and shares take in part of that weight.", "These states are calculated without spin–orbit coupling, which would split Se 4p.", "The remaining notes are on the crystal's structure and ground state.", "r²SCAN puts Cu's and Ag's filled d levels too high, so such a compound's gap is typically 0.6 to 1.1 eV too narrow, and can close."], "values": {"filled_shells": {"Ag 4d": {"electrons_per_atom": 9.8, "centre_eV": -4.1, "lower_mark_eV": -5.4, "upper_mark_eV": -2.6}, "Se 4p": {"electrons_per_atom": 4.5, "centre_eV": -3.69, "lower_mark_eV": -6.0, "upper_mark_eV": -1.0}, "S 3p": {"electrons_per_atom": 5.0, "centre_eV": -3.34, "lower_mark_eV": -5.9, "upper_mark_eV": -0.9}}, "states_at_the_fermi_level_per_eV_per_atom": 0.15, "mean_states_per_eV_per_atom_in_ranges_from_the_fermi_level": {"−1.5 to 0 eV": 0.47, "−0.3 to 0 eV": 0.14, "0 to 0.3 eV": 0.13, "0 to 1.5 eV": 0.16}, "shares_at_the_fermi_level_percent": {"Se 4p": 47, "Ag 4d": 19, "S 3p": 18, "the rest": 16}, "states_at_the_fermi_level_per_eV_per_atom_of_its_element": {"Ag 4d": 0.049, "Se 4p": 0.25, "S 3p": 0.19}}, "structure": {"cell": {"a": 11.824, "b": 4.251, "c": 7.171, "beta": 125.79}, "sites": [["Ag", "4i", 0.1524, 0, 0.8584], ["Ag", "4i", 0.3538, 0, 0.7615], ["Se", "4i", 0.3709, 0, 0.394], ["S", "2a", 0, 0, 0]], "relaxed_in": "r²SCAN", "starting_structure": "a calculated one from the Alexandria database"}, "ground_state": {"method": "r²SCAN", "program": "our DFT code", "energy_above_hull_meV_per_atom": 64, "magnetic_order": "none"}, "notes_on_the_results": {"notes": ["Within 1.5 eV of the Fermi level the density of states, per eV and atom and averaged over about 0.1 eV, is highest (0.78) at −1.35 eV. Within 1.5 eV of the Fermi level it is lowest (0.13) at +0.25 eV."]}, "run_times": {"this_property": ["Our DFT code, r²SCAN single point with density of states (7 atoms, 10×10×10 k-mesh, 18×18×18 k-mesh for the density of states): 2.0 min on 16 vCPUs (Intel Xeon)."]}}